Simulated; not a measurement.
{"formula": "NaCaBeSi2O6F", "space_group": "P2_12_12_1", "property": "refractive index and optical absorption", "method": {"name": "r²SCAN by independent particles, moved to HSE06's gap, without excitons, local fields, phonons or spin–orbit coupling", "program": "dft", "known_error": "In our tests on 54 crystals with direct gaps over 1.2 eV, it missed the refractive index measured below the gap by 3% on average, while Abbe numbers were about a quarter too high, and absorption near the edge was often only half the measured."}, "notes": ["The onsets share the error of HSE06's gap. In our tests on 19 crystals other than halides to which it gave over 6 eV, HSE06 missed the measured gap, mostly an edge of absorption, by 0.65 eV on average, and was usually too narrow.", "The remaining notes are on the crystal's structure and ground state.", "The gap in r²SCAN is typically 20 to 30% too narrow, by our tests."], "structure": {"cell": {"a": 7.38, "b": 7.401, "c": 9.941}, "sites": [["Na", "4a", 0.1054, 0.183, 0.2454], ["Ca", "4a", 0.0781, 0.1452, 0.7609], ["Be", "4a", 0.1206, 0.8589, 0.5332], ["Si", "4a", 0.0984, 0.8579, 0.0242], ["Si", "4a", 0.2349, 0.4907, 0.9998], ["O", "4a", 0.0784, 0.4119, 0.903], ["O", "4a", 0.0906, 0.8546, 0.8643], ["O", "4a", 0.1011, 0.4141, 0.4107], ["O", "4a", 0.1458, 0.657, 0.0904], ["O", "4a", 0.1779, 0.6622, 0.5949], ["O", "4a", 0.244, 0.992, 0.0901], ["F", "4a", 0.1232, 0.8519, 0.3738]], "relaxed_in": "r²SCAN", "starting_structure": "a measured one from the Crystallography Open Database"}, "values": {"refractive_index_at_long_wavelengths": 1.58, "electronic_permittivity": 2.49, "refractive_index_at_589_nm": 1.59, "refractive_index_at_589_nm_by_polarisation": {"along a": 1.58, "along b": 1.59, "along c": 1.59}, "birefringence_at_long_wavelengths": 0.006, "birefringence_at_589_nm": 0.006, "abbe_number": 81, "onset_of_direct_absorption_at_1_per_μm_eV": 7.72, "onset_above_band_gap_eV": 0.43, "onset_of_direct_absorption_at_10_per_μm_eV": 8.68, "direct_absorption_at_589_nm_per_μm": 0, "efficiency_of_an_ideal_solar_cell_0.5_μm_thick_by_direct_absorption_percent": 0.0}, "measured": ["Measured: refractive index 1.595 (leucophanite, at 589 nm, single listed value).", "Measured: size of the birefringence 0.027 (leucophanite, single crystal, at 589 nm).", "Measured: size of the birefringence 0.025 (leucophanite, at 589 nm)."], "ground_state": {"method": "r²SCAN", "program": "dft", "energy_above_hull_meV_per_atom": 0, "magnetic_order": "none"}, "notes_on_the_results": {"notes": ["Every transition is moved up by 1.10 eV, which makes the least direct gap 7.40 eV, as in HSE06. The band gap in HSE06 is 7.30 eV, and without phonons nothing is absorbed between the two.", "The transition across r²SCAN's least direct gap, at Γ, is weak: its Kane energy 2|p|²/m is 0.69 eV, as a mean over polarisations (2.1 along a, 0.02 along b and 0.00 along c). That is summed over the 2 transitions within about 0.03 eV of the lowest. The first transition at that point whose mean Kane energy is 1 eV or more lies 0.47 eV higher.", "Direct absorption that is under 1 per μm, but can still matter in a thick piece, begins at the least direct gap of 7.40 eV.", "Some polarisation reaches 1 per μm at 7.44 eV, and at 8.28 eV all of them do, a spread of 0.84 eV. By axis, it is first reached at 7.44 eV along a, 7.79 eV along b and 8.28 eV along c.", "Up to 14 eV, the mean ε₂, smoothed by 0.1 eV, has a peak of 2.7 at 11.6 eV."]}, "run_times": {"this_property": ["HSE06 single point with band energies (48 atoms, 18 k-points, bands at 7 k-points): 78 s on 16 vCPUs (AMD EPYC).", "r²SCAN single point with independent-particle optics (48 atoms, 36 k-points, 18-point k-mesh for the optics, 297 bands, k·p interpolation between the k-points): 58 s on 16 vCPUs (AMD EPYC).", "r²SCAN single point with independent-particle optics (48 atoms, 36 k-points, 1 k-point for the optics, 109 empty bands): 30 s on 16 vCPUs (AMD EPYC).", "Together these used 44 vCPU-minutes."]}}